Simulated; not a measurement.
{"formula": "FeV4O12", "space_group": "P1", "property": "effective masses", "method": {"name": "r²SCAN+U without spin–orbit coupling or phonons, as the bare bands' conductivity masses, averaged over each edge's carriers at 300 K", "program": "The DFT code and BoltzTraP2 26.3.1"}, "notes": ["A carrier's mass is the harmonic mean over directions.", "The distance to the next band is the least at one k-point, among the states within 0.1 eV of the edge.", "The moments are held in their order, which a real crystal may have lost at 300 K. Another order, even of nearly the same energy, can halve or double a heavy mass.", "Values are capped at 50 mₑ. A heavier mass is only rough, and the interpolation's noise can make it far too light.", "These masses can depend strongly on the U, and with the same U two codes differed by a quarter in one of our tests. Real carriers in such a crystal may hop as small polarons, which are left out.", "The remaining notes are on the crystal's structure and ground state.", "In our tests on oxides, the gap in r²SCAN with a U missed measured ones by 0.5 eV on average, and was about as often too wide as too narrow.", "r²SCAN+U can choose the wrong magnetic order, or give one to a crystal that really has none."], "caution": "Some of these results are doubtful; see the notes after them.", "structure": {"cell": {"a": 5.928, "b": 6.534, "c": 6.576, "alpha": 78.13, "beta": 75.54, "gamma": 76.09}, "sites": [["Fe", "1a", 0, 0, 0], ["V", "1a", 0.0004, 0.5611, 0.8425], ["V", "1a", 0.4724, 0.2769, 0.2828], ["V", "1a", 0.4749, 0.774, 0.6828], ["V", "1a", 0.9473, 0.1603, 0.4636], ["O", "1a", 0.0251, 0.3038, 0.9478], ["O", "1a", 0.0264, 0.9817, 0.298], ["O", "1a", 0.1632, 0.316, 0.4137], ["O", "1a", 0.2757, 0.6103, 0.6787], ["O", "1a", 0.3385, 0.9061, 0.8857], ["O", "1a", 0.47, 0.4679, 0.0849], ["O", "1a", 0.4905, 0.9541, 0.4655], ["O", "1a", 0.6281, 0.0921, 0.1049], ["O", "1a", 0.6698, 0.3215, 0.4233], ["O", "1a", 0.7684, 0.633, 0.7003], ["O", "1a", 0.9203, 0.037, 0.714], ["O", "1a", 0.9436, 0.7039, 0.0376]], "relaxed_in": "r²SCAN+U (U = 2.5 eV on Fe and 1 eV on V)", "starting_structure": "a calculated one from the Materials Project"}, "values": {"electron_mass_mₑ": "over 50", "electron_masses_by_direction_mₑ": {"at 6° from a": 35, "at 9° from c": "over 50", "normal to the ac plane": "over 50"}, "electron_density_of_states_mass_mₑ": 18, "effective_density_of_conduction_states_at_300_K_per_cm3": 2e+21, "distance_to_the_next_conduction_band_of_its_spin_eV": 1.16, "hole_mass_mₑ": 6.3, "hole_masses_by_direction_mₑ": {"along c": 2.3, "at 13° from b": 28, "at 2° from the normal to the bc plane": "over 50"}, "hole_density_of_states_mass_mₑ": 7.1, "effective_density_of_valence_states_at_300_K_per_cm3": 4.8e+20, "distance_to_the_next_valence_band_of_its_spin_eV": 0.06}, "ground_state": {"method": "r²SCAN+U", "program": "dft", "energy_above_hull_meV_per_atom": 107, "magnetic_order": "antiferromagnetic", "kind_of_order_is_decided_in_this_method": false}, "notes_on_the_results": {"notes": ["Electrons: 35.0 mₑ at 6° from a, 240 at 9° from c and 4800 normal to the ac plane, with a harmonic mean of 91. Their density-of-states mass, with all bands and valleys, is 18.2 mₑ. At the edge's own wavevector, the next band of its spin lies 1.30 eV higher. Among the states within 0.1 eV of the edge, that vertical distance falls to about 1.16 eV.", "Holes: 2.34 mₑ along c, 27.6 at 13° from b and 88 at 2° from the normal to the bc plane, with a harmonic mean of 6.32. Their density-of-states mass, with all bands and valleys, is 7.13 mₑ. At the edge's own wavevector, the next band of its spin lies 0.22 eV lower. Among the states within 0.1 eV of the edge, that vertical distance falls to about 0.06 eV.", "The gap of these bands, 1.38 eV, is well under HSE06's, 2.71, but HSE06 can overstate the gaps of such compounds, so either may be the nearer.", "The magnetic cell is twice as large as the crystal's primitive cell. That folds the bands, so the next band can be the same one, brought from another wavevector.", "The remaining notes are on the crystal's structure and ground state.", "The crystal's relaxation began in space group C2 with 17 atoms in the primitive cell, and didn't keep that symmetry."], "on_the_method": {"known_error": "We have no test on magnets or on bands as narrow as its electrons' and holes', whose masses depend strongly on the functional and the U, and whose real carriers often hop as small polarons."}}, "run_times": {"this_property": ["r²SCAN+U single point with band energies, 6 runs (34 atoms, 192 k-points, spin-polarised): from 2.9 min (bands at 64 k-points) to 5.3 min (bands at 302 k-points) on 16 vCPUs (AMD EPYC), summing to 26 min.", "BoltzTraP2, band interpolation and Boltzmann transport (34 atoms, 18 bands, 326 irreducible k-points): 6 s on 4 vCPUs (AMD EPYC).", "Together these used 6.8 vCPU-hours."]}}